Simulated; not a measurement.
{"formula": "SrCo2GeN", "space_group": "Cmcm", "property": "surface energy and work function", "of": {"face": "(0 0 1)", "termination": "half a plane of SrGe, with Co at 1.33 Å beneath it as cut"}, "method": {"name": "r²SCAN on a slab", "program": "dft", "known_error": "In our r²SCAN tests on four faces of Fe and Ni, work functions were 0.25 to 1.0 eV too low, and Fe's mean surface energy matched measurement; other magnets' are untested."}, "notes": ["The slab was started in the crystal's magnetic order, and no other was tried at the face.", "The surface stress is rough: in our test on one face of a metal, it went from 0.8 to 1.9 N/m with the mesh and the thickness.", "The moments are sizes, for each element's outermost atoms, however deep those lie. Each is within a sphere whose radius is about 0.4 of its atom's shortest bond, so a change in that bond at the face changes the value by that alone.", "The cut leaves half of one plane on each side, and a face that ends in a whole plane can have very different values.", "The cut breaks 23.5 Sr–Co (3.11 to 3.45 Å), 14.1 Co–Ge (2.46 to 2.48 Å), 9.4 Sr–N (2.66 Å), 4.7 Co–Co (2.65 Å) and 4.7 Sr–Ge (3.04 Å) bonds per nm², for the two new faces together.", "The slab is bare and stoichiometric. A learned potential (PET-OMat) chose its cut and starting positions, from which r²SCAN relaxed it. A reconstruction may have been missed, and no other thickness was tried.", "The remaining notes are on the crystal's structure and ground state.", "r²SCAN can give a metal moments that are too large, or that the real one lacks, and can choose the wrong order.", "r²SCAN puts the magnetic metals Cr, Fe and Co too low in energy beside many of their compounds, so this crystal's energy above the hull may be too high."], "values": {"surface_energy_J_per_m2": 1.54, "work_function_eV": 2.8, "tensile_surface_stress_averaged_over_directions_N_per_m": 1.4, "outer_atoms_move_out_from_slab_middle_A": {"Sr": 0.0, "Ge": -0.28}, "moment_within_spheres_of_topmost_atoms_μB": {"Co": {"least": 0.88, "greatest": 1.58}}, "their_moment_within_spheres_in_the_crystal_μB": {"Co": 1.26}}, "structure": {"cell": {"a": 3.903, "b": 10.912, "c": 6.89}, "sites": [["Sr", "4c", 0, 0.449, 0.25], ["Co", "8f", 0, 0.1574, 0.0575], ["Ge", "4c", 0, 0.7279, 0.25], ["N", "4a", 0, 0, 0]], "relaxed_in": "r²SCAN", "starting_structure": "a calculated one from the Alexandria database", "slab": {"atoms": 40, "thickness_A": 13.8, "surface_cell": {"a": 3.9, "b": 10.91, "gamma": 90.0}}}, "ground_state": {"method": "r²SCAN", "program": "dft", "energy_above_hull_meV_per_atom": 38, "magnetic_order": "antiferromagnetic"}, "notes_on_the_results": {"notes": ["Another cut of this face gives 1.54 J/m², as the mean of its two sides."]}, "run_times": {"this_property": ["The learned potential PET-OMat, first guess at the structure, which DFT may not use (20 atoms): 7 s on 4 vCPUs (AMD EPYC).", "The learned potential PET-OMat, screening and relaxations of candidate slabs, 4 runs: from 35 s (at most 96 atoms, 1 face) to 2.8 min (at most 96 atoms, 9 faces) on 16 vCPUs (Intel Xeon), summing to 7.1 min.", "r²SCAN relaxation in a fixed cell, 4 runs (spin-polarised, cell with vacuum): from 2.3 min (60 atoms, 24 k-points, 5 steps) to 6.2 min (100 atoms, 16 k-points, 5 steps) on 16 vCPUs, summing to 15 min.", "r²SCAN single point, 7 runs (spin-polarised): from 32 s (20 atoms, 680 k-points) to 12 min (100 atoms, 30 k-points, cell with vacuum) on 16 vCPUs, summing to 23 min.", "Together these used 12 vCPU-hours.", "These runs were for 4 cuts of its faces together."]}}